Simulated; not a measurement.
{"formula": "Ag3ZnF8", "space_group": "Cm", "property": "electronic permittivity and Born charges", "method": {"name": "HSE06 perturbation theory, with the ions held, on the structure from r²SCAN, in its magnetic order and averaged over that order's domains", "program": "dft", "known_error": "In our tests of HSE06 on 15 magnetic insulators, beside four in which it gave no value or didn't finish, the electronic permittivity was typically 6% from the measured one, and no crystal's mean error was much over 10%, except in two compounds of Eu, whose values were 20 and 51% too high, but no tested crystal had a moment on a 4d or 5d metal."}, "notes": ["The indices and the reflectance, at normal incidence, hold well below the gap and above the vibrations, and the polarisability is by Clausius and Mossotti's relation. A single permittivity is a mean over directions, and the single index and the reflectance follow from the mean electronic permittivity. The principal indices are listed lowest first, and the birefringence is their spread.", "Tensors have x along a and y in the plane of a and b, and a Born tensor is that of the atom at its site's listed position, with a row for each direction of the field. An element's sites are numbered in the structure's order.", "The structure's stability wasn't tested in HSE06.", "The remaining notes are on the crystal's structure and ground state.", "r²SCAN can choose the wrong magnetic order, or give one to a crystal that really has none."], "caution": "Some of these results are doubtful; see the notes after them.", "structure": {"cell": {"a": 14.073, "b": 4.165, "c": 7.075, "beta": 108.55}, "sites": [["Ag", "2a", 0, 0, 0], ["Ag", "2a", 0.1055, 0, 0.6001], ["Ag", "2a", 0.3161, 0, 0.0484], ["Zn", "2a", 0.4061, 0, 0.6266], ["F", "2a", 0.0684, 0, 0.3017], ["F", "2a", 0.141, 0, 0.8987], ["F", "2a", 0.2915, 0, 0.7294], ["F", "2a", 0.3327, 0, 0.3495], ["F", "2a", 0.4874, 0, 0.9628], ["F", "2a", 0.5428, 0, 0.5944], ["F", "2a", 0.8284, 0, 0.0483], ["F", "2a", 0.9277, 0, 0.6814]], "relaxed_in": "r²SCAN", "starting_structure": "a calculated one from the Alexandria database"}, "values": {"electronic_permittivity": 3.21, "refractive_index": 1.79, "principal_refractive_indices": [1.473, 1.923, 1.939], "birefringence": 0.465, "reflectance_below_the_gap": 0.08, "electronic_polarisability_Å3_per_formula_unit": 19.9, "electronic_permittivity_tensor": [[2.17, 0, -0.04], [0, 3.76, 0], [-0.04, 0, 3.7]], "born_charges_e": [{"site": "Ag1", "mean": 2.47, "tensor": [[1.74, 0, -0.1], [0, 2.76, 0], [-0.24, 0, 2.91]]}, {"site": "Ag2", "mean": 2.45, "tensor": [[1.73, 0, 0.12], [0, 2.42, 0], [-0.01, 0, 3.18]]}, {"site": "Ag3", "mean": 2.45, "tensor": [[1.58, 0, -0.06], [0, 3.12, 0], [0.16, 0, 2.66]]}, {"site": "Zn", "mean": 2.44, "tensor": [[2.32, 0, -0.25], [0, 2.21, 0], [-0.18, 0, 2.78]]}, {"site": "F1", "mean": -1.04, "tensor": [[-0.44, 0, -0.03], [0, -0.4, 0], [-0.04, 0, -2.28]]}, {"site": "F2", "mean": -1.21, "tensor": [[-1.17, 0, -0.05], [0, -0.53, 0], [0.25, 0, -1.92]]}, {"site": "F3", "mean": -1.23, "tensor": [[-1.56, 0, 0.1], [0, -0.6, 0], [-0.08, 0, -1.53]]}, {"site": "F4", "mean": -1.16, "tensor": [[-0.65, 0, 0.11], [0, -0.56, 0], [0.01, 0, -2.27]]}, {"site": "F5", "mean": -1.31, "tensor": [[-0.77, 0, 0.04], [0, -2.3, 0], [-0.04, 0, -0.86]]}, {"site": "F6", "mean": -1.26, "tensor": [[-1.23, 0, 0.05], [0, -1.97, 0], [0.21, 0, -0.58]]}, {"site": "F7", "mean": -1.29, "tensor": [[-0.79, 0, 0.01], [0, -2.67, 0], [-0.12, 0, -0.41]]}, {"site": "F8", "mean": -1.3, "tensor": [[-0.77, 0, 0.05], [0, -1.47, 0], [0.07, 0, -1.67]]}]}, "ground_state": {"method": "r²SCAN", "program": "dft", "energy_above_hull_meV_per_atom": 94, "magnetic_order": "antiferromagnetic"}, "notes_on_the_results": {"notes": ["Where the gap without exact exchange is narrow or closed, as it is here, HSE06's electronic permittivity can be far off.", "The remaining notes are on the crystal's structure and ground state.", "Without a U, the gap in r²SCAN of a compound with moments on an open d shell can be several times too narrow."]}, "run_times": {"this_property": ["HSE06 single point (24 atoms, 3×3×3 k-mesh, spin-polarised): 2.5 min on 16 vCPUs (Intel Xeon).", "HSE06 DFPT permittivity and Born charges with their ground state (24 atoms, 3×3×3 k-mesh, further k-points of its own for the field's response, spin-polarised): 43 min on 32 vCPUs (Intel Xeon).", "Together these used 24 vCPU-hours."]}}